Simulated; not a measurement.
{"formula": "BaCeO3", "space_group": "Pm-3m", "property": "relaxed structure and formation energy", "method": {"name": "r²SCAN", "program": "dft", "known_error": "On oxides and halides in our tests, it missed measured formation enthalpies by 0.07 eV per atom and volumes by 1% on average. Its competing phases and elements may have used any of our builds. Put on one zero, their energies agreed within 0.13 meV per atom in nine of ten, but about one magnetic run in fifty ended in another state."}, "notes": ["A learned potential took the relaxation's first steps, and DFT finished it. No distortion of lower symmetry was looked for, except any that an order of spins or orbitals brings, so the crystal may be unstable against one.", "The hull is built from a list of measured and predicted phases of these elements, in the same method. Most of those were relaxed by a learned potential and then loosely by DFT, which in a few left the potential's cell as it was.", "The formation energy is relative to bcc Ba, fcc Ce and O₂ molecules.", "The gap in r²SCAN is typically 20 to 30% too narrow, by our tests."], "structure": {"cell": {"a": 4.444}, "sites": [["Ba", "1a", 0, 0, 0], ["Ce", "1b", 0.5, 0.5, 0.5], ["O", "3c", 0, 0.5, 0.5]], "relaxed_in": "r²SCAN", "before_relaxation": {"source": "a calculated one from the Materials Project", "space_group": "Pm-3m", "cell": {"a": 4.474}, "sites": [["Ba", "1a", 0, 0, 0], ["Ce", "1b", 0.5, 0.5, 0.5], ["O", "3c", 0, 0.5, 0.5]]}}, "values": {"formation_energy_eV_per_atom": -3.381, "energy_above_hull_meV_per_atom": 48, "cohesive_energy_eV_per_atom": 6.29, "band_gap_eV": 2.62, "gap_is_direct": false, "least_direct_gap_eV": 2.68, "density_g_per_cm3": 6.16, "volume_Å3_per_atom": 17.56, "magnetic_order": "none", "dimensions_of_bonding": 3, "is_polar": false, "nearest_neighbours_Å": {"Ce–O": 2.22, "Ba–O": 3.14}, "neighbours": {"Ba": "12 O at 3.14 Å [BaO₁₂ cuboctahedron]", "Ce": "6 O at 2.22 Å [CeO₆ octahedron]", "O": "2 Ce at 2.22 Å (180° apart) and 4 Ba at 3.14 Å"}, "shortest_distances_of_other_pairs_Å": {"Ba–Ce": 3.85}, "lowest_mixture_of_other_formulas": [{"formula": "Ba2CeO4", "space_group": "Pbam", "share_of_atoms": 0.7, "formation_energy_eV_per_atom": -3.248, "structure_is_by_analogy": true}, {"formula": "CeO2", "space_group": "Fm-3m", "share_of_atoms": 0.3, "formation_energy_eV_per_atom": -3.718, "structure_is_from": "the Materials Project"}], "energy_above_that_mixture_meV_per_atom": 9}, "measured": ["Measured on BaCeO3 (perovskite, Pnma): band gap 3.2 eV.", "Measured on BaCeO3 (Pnma): band gap 4.1 eV (optical absorption).", "Measured on BaCeO3 (tetragonal perovskite): density 6.363 g/cm³ (theoretical density).", "Measured on BaCeO3 (perovskite type, Pnma): density 6.355 g/cm³ (X-ray cell volume).", "Measured on BaCeO3 (Pnma): formation enthalpy -1690 kJ/mol (298.15 K, solution calorimetry in HCl + KI).", "Measured on BaCeO3 (perovskite, Pnma): formation enthalpy -1688.6 kJ/mol (powder, 298 K, solution calorimetry).", "Measured on BaCeO3 (Pnma): optical gap 3.1 eV (powder, onset of absorption edge, air-annealed, optical transmission).", "Measured on BaCeO3 (Pnma): volume 17.02 Å³/atom (298 K, diffraction).", "Measured on BaCeO3 (Pnma): volume 17.11 Å³/atom (diffraction)."], "notes_on_the_results": {"notes": ["Through its 12 O, Ba shares faces with 6 Ba and 8 Ce, and corners with 12 Ba. Through its 6 O, Ce shares faces with 8 Ba, and corners with 6 Ce (Ce–O–Ce 180°).", "The crystal lies 48 meV per atom above another structure of this formula, a measured one (COD 2106625) in space group Pnma. That structure has a formation energy of −3.428 eV per atom and 17.1 Å³ per atom, and is listed with 20 atoms in its primitive cell. On its own mesh of k-points, that structure's gap is 2.5 eV in r²SCAN.", "No moments survive from a start with parallel spins.", "The band gap is indirect, from Γ to X. The least direct gap lies at Γ."]}, "run_times": {"relaxation_and_ground_state": ["r²SCAN single point, 2 runs (5 atoms): 6 s (5×5×5 k-mesh, spin-polarised) and 6 s (500 k-points) on 4 vCPUs (AMD EPYC).", "r²SCAN relaxation (5 atoms, 5×5×5 k-mesh, 4 steps): 5 s on 4 vCPUs (AMD EPYC).", "r²SCAN single point with band energies, 2 runs (5 atoms, 5×5×5 k-mesh): 5 s (bands at 13 k-points) and 7 s (bands at 49 k-points) on 4 vCPUs (AMD EPYC).", "Together these used 1.9 vCPU-minutes."]}}